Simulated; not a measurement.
{"series": "Ions by the loss of H from PH2X, in the gas", "what_changes": "the ligand X", "about": "These values are gathered from the members' own records, and the series may have further members that aren't given here. A pair of members is compared in the methods that have both. The methods disagree on it if two put it in opposite orders, each by more than any stated margin, and it's otherwise too close to tell if one is within that margin. Signs are counted likewise. A percentage is null where the mean size is within the margin. Agreement between methods doesn't show that they're right.", "quantities": [{"quantity": "the threshold at 0 K of dissociative attachment, with the electron on what is lost, in eV", "methods_and_checks": ["A threshold is the least energy that an electron has to bring for the parts at rest, with no barrier or resonance calculated, and a negative one means that the step gives out energy. Single points in PySCF, in a triple-zeta basis with diffuse functions (quadruple zeta for CCSD(T)), on ωB97X-D3(BJ) structures, with a shared spin–orbit shift and, unless the value is vertical, zero-point energy. A member may never have been made. Each ion has the lowest form that any start reached. Other isomers weren't searched for, and may lie lower. Thresholds of attachment aren't checked against measurements."], "members": [{"member": "e⁻ + PH3 → PH2 + H⁻ (X = H)", "ωB97M-V": 2.74, "PBE0-D3(BJ)": 2.78, "r²SCAN-D4": 2.67, "B2GP-PLYP-D3(BJ)": 2.87, "CCSD(T)": 2.75}, {"member": "e⁻ + PH2Me → PHMe + H⁻ (X = Me)", "ωB97M-V": 2.68, "PBE0-D3(BJ)": 2.7, "r²SCAN-D4": 2.6, "B2GP-PLYP-D3(BJ)": 2.82, "CCSD(T)": 2.7}, {"member": "e⁻ + PH2Et → PHEt + H⁻ (X = Et)", "ωB97M-V": 2.71, "PBE0-D3(BJ)": 2.73, "r²SCAN-D4": 2.63, "B2GP-PLYP-D3(BJ)": 2.84, "CCSD(T)": 2.73}, {"member": "e⁻ + PH2(iPr) → PH(iPr) + H⁻ (X = iPr, isopropyl)", "ωB97M-V": 2.7, "PBE0-D3(BJ)": 2.72, "r²SCAN-D4": 2.62, "B2GP-PLYP-D3(BJ)": 2.83, "CCSD(T)": 2.72}, {"member": "e⁻ + PH2(tBu) → PH(tBu) + H⁻ (X = tBu, tert-butyl)", "ωB97M-V": 2.72, "PBE0-D3(BJ)": 2.73, "r²SCAN-D4": 2.63, "B2GP-PLYP-D3(BJ)": 2.85, "CCSD(T)": 2.73}, {"member": "e⁻ + PH2(CF3) → PH(CF3) + H⁻ (X = CF3, trifluoromethyl)", "ωB97M-V": 2.76, "PBE0-D3(BJ)": 2.79, "r²SCAN-D4": 2.68, "B2GP-PLYP-D3(BJ)": 2.9, "CCSD(T)": 2.78}, {"member": "e⁻ + PH2(vinyl) → PH(vinyl) + H⁻ (X = vinyl, vinyl)", "ωB97M-V": 2.48, "PBE0-D3(BJ)": 2.49, "r²SCAN-D4": 2.34, "B2GP-PLYP-D3(BJ)": 2.66, "CCSD(T)": 2.52}, {"member": "e⁻ + PH2Ph → PHPh + H⁻ (X = Ph)", "ωB97M-V": 2.5, "PBE0-D3(BJ)": 2.51, "r²SCAN-D4": 2.39, "B2GP-PLYP-D3(BJ)": 2.72, "CCSD(T)": 2.53}, {"member": "e⁻ + PH2(SiH3) → PH(SiH3) + H⁻ (X = SiH3, silyl)", "ωB97M-V": 2.71, "PBE0-D3(BJ)": 2.75, "r²SCAN-D4": 2.65, "B2GP-PLYP-D3(BJ)": 2.86, "CCSD(T)": 2.73}, {"member": "e⁻ + PH2(SiMe3) → PH(SiMe3) + H⁻ (X = SiMe3, trimethylsilyl)", "ωB97M-V": 2.73, "PBE0-D3(BJ)": 2.77, "r²SCAN-D4": 2.67, "B2GP-PLYP-D3(BJ)": 2.87, "CCSD(T)": 2.75}, {"member": "e⁻ + PH2F → PHF + H⁻ (X = F)", "ωB97M-V": 2.56, "PBE0-D3(BJ)": 2.59, "r²SCAN-D4": 2.5, "B2GP-PLYP-D3(BJ)": 2.71, "CCSD(T)": 2.59}, {"member": "e⁻ + PH2Cl → PHCl + H⁻ (X = Cl)", "ωB97M-V": 2.51, "PBE0-D3(BJ)": 2.54, "r²SCAN-D4": 2.43, "B2GP-PLYP-D3(BJ)": 2.66, "CCSD(T)": 2.54}, {"member": "e⁻ + PH2Br → PHBr + H⁻ (X = Br)", "ωB97M-V": 2.52, "PBE0-D3(BJ)": 2.54, "r²SCAN-D4": 2.43, "B2GP-PLYP-D3(BJ)": 2.65, "CCSD(T)": 2.54}, {"member": "e⁻ + PH2I → PHI + H⁻ (X = I)", "ωB97M-V": 2.52, "PBE0-D3(BJ)": 2.53, "r²SCAN-D4": 2.42, "B2GP-PLYP-D3(BJ)": 2.65, "CCSD(T)": 2.53}, {"member": "e⁻ + PH2(NCO) → PH(NCO) + H⁻ (X = NCO, isocyanato)", "ωB97M-V": 2.48, "PBE0-D3(BJ)": 2.5, "r²SCAN-D4": 2.39, "B2GP-PLYP-D3(BJ)": 2.63, "CCSD(T)": 2.52}, {"member": "e⁻ + PH2(NH2) → PH(NH2) + H⁻ (X = NH2, amido)", "note": "PH(NH2) keeps 1 imaginary mode, of up to 79i cm⁻¹, which pushing the atoms that way didn't remove.", "ωB97M-V": 2.42, "PBE0-D3(BJ)": 2.45, "r²SCAN-D4": 2.34, "B2GP-PLYP-D3(BJ)": 2.57, "CCSD(T)": 2.46}, {"member": "e⁻ + PH2(NHMe) → PH(NHMe) + H⁻ (X = NHMe, methylamido)", "ωB97M-V": 2.44, "PBE0-D3(BJ)": 2.47, "r²SCAN-D4": 2.36, "B2GP-PLYP-D3(BJ)": 2.59, "CCSD(T)": 2.48}, {"member": "e⁻ + PH2(NHtBu) → PH(NHtBu) + H⁻ (X = NHtBu, tert-butylamido)", "ωB97M-V": 2.42, "PBE0-D3(BJ)": 2.45, "r²SCAN-D4": 2.35, "B2GP-PLYP-D3(BJ)": 2.57, "CCSD(T)": 2.46}, {"member": "e⁻ + PH2(NMe2) → PH(NMe2) + H⁻ (X = NMe2, dimethylamido)", "ωB97M-V": 2.38, "PBE0-D3(BJ)": 2.4, "r²SCAN-D4": 2.3, "B2GP-PLYP-D3(BJ)": 2.53, "CCSD(T)": 2.42}, {"member": "e⁻ + PH2(NEtMe) → PH(NEtMe) + H⁻ (X = NEtMe, ethylmethylamido)", "ωB97M-V": 2.37, "PBE0-D3(BJ)": 2.4, "r²SCAN-D4": 2.29, "B2GP-PLYP-D3(BJ)": 2.52, "CCSD(T)": 2.4}, {"member": "e⁻ + PH2(NEt2) → PH(NEt2) + H⁻ (X = NEt2, diethylamido)", "ωB97M-V": 2.34, "PBE0-D3(BJ)": 2.37, "r²SCAN-D4": 2.27, "B2GP-PLYP-D3(BJ)": 2.49, "CCSD(T)": 2.38}, {"member": "e⁻ + PH2(NiPr2) → PH(NiPr2) + H⁻ (X = NiPr2, diisopropylamido)", "ωB97M-V": 2.32, "PBE0-D3(BJ)": 2.36, "r²SCAN-D4": 2.24, "B2GP-PLYP-D3(BJ)": 2.47, "CCSD(T)": 2.35}, {"member": "e⁻ + PH2(hmds) → PH(hmds) + H⁻ (X = hmds, bis(trimethylsilyl)amido)", "ωB97M-V": 2.41, "PBE0-D3(BJ)": 2.45, "r²SCAN-D4": 2.33, "B2GP-PLYP-D3(BJ)": 2.57}, {"member": "e⁻ + PH2(OH) → PH(OH) + H⁻ (X = OH, hydroxo)", "ωB97M-V": 2.49, "PBE0-D3(BJ)": 2.52, "r²SCAN-D4": 2.42, "B2GP-PLYP-D3(BJ)": 2.64, "CCSD(T)": 2.53}, {"member": "e⁻ + PH2(OMe) → PH(OMe) + H⁻ (X = OMe, methoxo)", "ωB97M-V": 2.55, "PBE0-D3(BJ)": 2.58, "r²SCAN-D4": 2.47, "B2GP-PLYP-D3(BJ)": 2.69, "CCSD(T)": 2.58}, {"member": "e⁻ + PH2(OEt) → PH(OEt) + H⁻ (X = OEt, ethoxo)", "ωB97M-V": 2.55, "PBE0-D3(BJ)": 2.58, "r²SCAN-D4": 2.48, "B2GP-PLYP-D3(BJ)": 2.7, "CCSD(T)": 2.59}, {"member": "e⁻ + PH2(OiPr) → PH(OiPr) + H⁻ (X = OiPr, isopropoxo)", "ωB97M-V": 2.51, "PBE0-D3(BJ)": 2.54, "r²SCAN-D4": 2.43, "B2GP-PLYP-D3(BJ)": 2.66, "CCSD(T)": 2.54}, {"member": "e⁻ + PH2(OtBu) → PH(OtBu) + H⁻ (X = OtBu, tert-butoxo)", "ωB97M-V": 2.48, "PBE0-D3(BJ)": 2.51, "r²SCAN-D4": 2.4, "B2GP-PLYP-D3(BJ)": 2.63, "CCSD(T)": 2.51}, {"member": "e⁻ + PH2(OSiMe3) → PH(OSiMe3) + H⁻ (X = OSiMe3, trimethylsiloxo)", "ωB97M-V": 2.49, "PBE0-D3(BJ)": 2.52, "r²SCAN-D4": 2.42, "B2GP-PLYP-D3(BJ)": 2.64, "CCSD(T)": 2.53}, {"member": "e⁻ + PH2(SH) → PH(SH) + H⁻ (X = SH, sulfanyl)", "ωB97M-V": 2.44, "PBE0-D3(BJ)": 2.46, "r²SCAN-D4": 2.35, "B2GP-PLYP-D3(BJ)": 2.58, "CCSD(T)": 2.46}, {"member": "e⁻ + PH2(SMe) → PH(SMe) + H⁻ (X = SMe, methanethiolato)", "ωB97M-V": 2.39, "PBE0-D3(BJ)": 2.41, "r²SCAN-D4": 2.29, "B2GP-PLYP-D3(BJ)": 2.53, "CCSD(T)": 2.41}], "agreement": {"margin": 0.05, "all methods": {"on_each_member's_sign": {"agree": 31, "disagree": 0}, "on_each_pair's_order": {"agree": 313, "disagree": 0, "too_close_to_tell": 152}}, "PBE0-D3(BJ) against ωB97M-V": {"on_each_member's_sign": {"agree": 31, "disagree": 0}, "on_each_pair's_order": {"agree": 329, "disagree": 0, "too_close_to_tell": 136}, "mean_difference": 0.0265, "mean_absolute_difference_as_percent_of_the_mean_size": 1.0, "mean_absolute_difference_in_changes_between_members_as_percent_of_their_mean_size": 6.8}, "r²SCAN-D4 against ωB97M-V": {"on_each_member's_sign": {"agree": 31, "disagree": 0}, "on_each_pair's_order": {"agree": 322, "disagree": 0, "too_close_to_tell": 143}, "mean_difference": -0.0816, "mean_absolute_difference_as_percent_of_the_mean_size": 3.2, "mean_absolute_difference_in_changes_between_members_as_percent_of_their_mean_size": 10.5}, "B2GP-PLYP-D3(BJ) against ωB97M-V": {"on_each_member's_sign": {"agree": 31, "disagree": 0}, "on_each_pair's_order": {"agree": 331, "disagree": 0, "too_close_to_tell": 134}, "mean_difference": 0.148, "mean_absolute_difference_as_percent_of_the_mean_size": 5.8, "mean_absolute_difference_in_changes_between_members_as_percent_of_their_mean_size": 10.2}, "CCSD(T) against ωB97M-V": {"on_each_member's_sign": {"agree": 30, "disagree": 0}, "on_each_pair's_order": {"agree": 308, "disagree": 0, "too_close_to_tell": 127}, "mean_difference": 0.0283, "mean_absolute_difference_as_percent_of_the_mean_size": 1.1, "mean_absolute_difference_in_changes_between_members_as_percent_of_their_mean_size": 7.7}}}, {"quantity": "the threshold at 0 K of dissociative ionisation, in eV", "methods_and_checks": ["A threshold is the least energy that an electron has to bring for the parts at rest, with no barrier or resonance calculated, and a negative one means that the step gives out energy. Single points in PySCF, in a triple-zeta basis with diffuse functions (quadruple zeta for CCSD(T)), on ωB97X-D3(BJ) structures, with a shared spin–orbit shift and, unless the value is vertical, zero-point energy. A member may never have been made. Each ion has the lowest form that any start reached. Other isomers weren't searched for, and may lie lower. The check that follows covers only the members that are marked as within it. On 16 measured thresholds of dissociative ionisation (of halomethanes, three hydrides and three carbonyls), ωB97M-V is off by a mean of 0.25 eV (2.1%), which passes the limit of 3% that was set beforehand, as do its trends."], "members": [{"member": "e⁻ + PH3 → PH2⁺ + H + 2 e⁻ (X = H)", "ωB97M-V": 13.18, "PBE0-D3(BJ)": 13.35, "r²SCAN-D4": 13.51, "B2GP-PLYP-D3(BJ)": 13.18, "CCSD(T)": 13.26}, {"member": "e⁻ + PH2Me → PHMe⁺ + H + 2 e⁻ (X = Me)", "ωB97M-V": 11.99, "PBE0-D3(BJ)": 12.08, "r²SCAN-D4": 12.17, "B2GP-PLYP-D3(BJ)": 12.02, "CCSD(T)": 12.12}, {"member": "e⁻ + PH2Et → PHEt⁺ (rearranged) + H + 2 e⁻ (X = Et)", "note": "PHEt⁺ has 1 new P–C contact at a bonding distance (2.10 Å). So this value isn't comparable with an intact ion's.", "ωB97M-V": 11.28, "PBE0-D3(BJ)": 11.23, "r²SCAN-D4": 11.3, "B2GP-PLYP-D3(BJ)": 11.32, "CCSD(T)": 11.42}, {"member": "e⁻ + PH2(iPr) → PH(iPr)⁺ (rearranged) + H + 2 e⁻ (X = iPr, isopropyl)", "note": "PH(iPr)⁺ has 1 new P–C contact at a bonding distance (2.09 Å). So this value isn't comparable with an intact ion's.", "ωB97M-V": 11.11, "PBE0-D3(BJ)": 11.03, "r²SCAN-D4": 11.11, "B2GP-PLYP-D3(BJ)": 11.14, "CCSD(T)": 11.26}, {"member": "e⁻ + PH2(tBu) → PH(tBu)⁺ (rearranged) + H + 2 e⁻ (X = tBu, tert-butyl)", "note": "PH(tBu)⁺ has 1 stretched or broken C–C bond (3.06 Å) and 1 new P–C contact at a bonding distance (1.79 Å). So this value isn't comparable with an intact ion's.", "ωB97M-V": 10.16, "PBE0-D3(BJ)": 9.97, "r²SCAN-D4": 9.92, "B2GP-PLYP-D3(BJ)": 10.01, "CCSD(T)": 10.21}, {"member": "e⁻ + PH2(CF3) → PH(CF3)⁺ (rearranged) + H + 2 e⁻ (X = CF3, trifluoromethyl)", "note": "PH(CF3)⁺ has 1 stretched or broken C–F bond (2.58 Å) and 1 new P–F contact at a bonding distance (1.56 Å). So this value isn't comparable with an intact ion's.", "ωB97M-V": 11.76, "PBE0-D3(BJ)": 11.77, "r²SCAN-D4": 11.7, "B2GP-PLYP-D3(BJ)": 11.75, "CCSD(T)": 11.9}, {"member": "e⁻ + PH2(SiH3) → PH(SiH3)⁺ (rearranged) + H + 2 e⁻ (X = SiH3, silyl)", "note": "PH(SiH3)⁺ has 1 stretched or broken Si–H bond (2.69 Å) and 1 new P–H contact at a bonding distance (1.41 Å). So this value isn't comparable with an intact ion's.", "ωB97M-V": 11.11, "PBE0-D3(BJ)": 11.07, "r²SCAN-D4": 11.14, "B2GP-PLYP-D3(BJ)": 11.03, "CCSD(T)": 11.18}, {"member": "e⁻ + PH2(SiMe3) → PH(SiMe3)⁺ (rearranged) + H + 2 e⁻ (X = SiMe3, trimethylsilyl)", "note": "PH(SiMe3)⁺ has 1 new P–C contact at a bonding distance (1.92 Å). So this value isn't comparable with an intact ion's.", "ωB97M-V": 10.54, "PBE0-D3(BJ)": 10.47, "r²SCAN-D4": 10.55, "B2GP-PLYP-D3(BJ)": 10.57, "CCSD(T)": 10.72}, {"member": "e⁻ + PH2F → PHF⁺ + H + 2 e⁻ (X = F)", "ωB97M-V": 12.56, "PBE0-D3(BJ)": 12.7, "r²SCAN-D4": 12.79, "B2GP-PLYP-D3(BJ)": 12.58, "CCSD(T)": 12.64}, {"member": "e⁻ + PH2Cl → PHCl⁺ + H + 2 e⁻ (X = Cl)", "ωB97M-V": 12.24, "PBE0-D3(BJ)": 12.33, "r²SCAN-D4": 12.38, "B2GP-PLYP-D3(BJ)": 12.23, "CCSD(T)": 12.31}, {"member": "e⁻ + PH2Br → PHBr⁺ + H + 2 e⁻ (X = Br)", "ωB97M-V": 12.11, "PBE0-D3(BJ)": 12.16, "r²SCAN-D4": 12.2, "B2GP-PLYP-D3(BJ)": 12.07, "CCSD(T)": 12.15}, {"member": "e⁻ + PH2(NCO) → PH(NCO)⁺ + H + 2 e⁻ (X = NCO, isocyanato)", "ωB97M-V": 11.67, "PBE0-D3(BJ)": 11.77, "r²SCAN-D4": 11.81, "B2GP-PLYP-D3(BJ)": 11.68, "CCSD(T)": 11.75}, {"member": "e⁻ + PH2(NH2) → PH(NH2)⁺ + H + 2 e⁻ (X = NH2, amido)", "ωB97M-V": 10.47, "PBE0-D3(BJ)": 10.55, "r²SCAN-D4": 10.59, "B2GP-PLYP-D3(BJ)": 10.44, "CCSD(T)": 10.52}, {"member": "e⁻ + PH2(NHMe) → PH(NHMe)⁺ + H + 2 e⁻ (X = NHMe, methylamido)", "ωB97M-V": 10.1, "PBE0-D3(BJ)": 10.14, "r²SCAN-D4": 10.15, "B2GP-PLYP-D3(BJ)": 10.03, "CCSD(T)": 10.11}, {"member": "e⁻ + PH2(NHtBu) → PH(NHtBu)⁺ + H + 2 e⁻ (X = NHtBu, tert-butylamido)", "ωB97M-V": 9.76, "PBE0-D3(BJ)": 9.76, "r²SCAN-D4": 9.76, "B2GP-PLYP-D3(BJ)": 9.67, "CCSD(T)": 9.78}, {"member": "e⁻ + PH2(NMe2) → PH(NMe2)⁺ + H + 2 e⁻ (X = NMe2, dimethylamido)", "ωB97M-V": 9.78, "PBE0-D3(BJ)": 9.79, "r²SCAN-D4": 9.78, "B2GP-PLYP-D3(BJ)": 9.67, "CCSD(T)": 9.76}, {"member": "e⁻ + PH2(NEtMe) → PH(NEtMe)⁺ + H + 2 e⁻ (X = NEtMe, ethylmethylamido)", "ωB97M-V": 9.66, "PBE0-D3(BJ)": 9.66, "r²SCAN-D4": 9.65, "B2GP-PLYP-D3(BJ)": 9.56, "CCSD(T)": 9.65}, {"member": "e⁻ + PH2(NEt2) → PH(NEt2)⁺ + H + 2 e⁻ (X = NEt2, diethylamido)", "ωB97M-V": 9.55, "PBE0-D3(BJ)": 9.54, "r²SCAN-D4": 9.53, "B2GP-PLYP-D3(BJ)": 9.44, "CCSD(T)": 9.54}, {"member": "e⁻ + PH2(NiPr2) → PH(NiPr2)⁺ + H + 2 e⁻ (X = NiPr2, diisopropylamido)", "ωB97M-V": 9.39, "PBE0-D3(BJ)": 9.39, "r²SCAN-D4": 9.36, "B2GP-PLYP-D3(BJ)": 9.26, "CCSD(T)": 9.36}, {"member": "e⁻ + PH2(hmds) → PH(hmds)⁺ + H + 2 e⁻ (X = hmds, bis(trimethylsilyl)amido)", "ωB97M-V": 9.54, "PBE0-D3(BJ)": 9.52, "r²SCAN-D4": 9.55, "B2GP-PLYP-D3(BJ)": 9.47}, {"member": "e⁻ + PH2(OH) → PH(OH)⁺ + H + 2 e⁻ (X = OH, hydroxo)", "ωB97M-V": 11.45, "PBE0-D3(BJ)": 11.57, "r²SCAN-D4": 11.64, "B2GP-PLYP-D3(BJ)": 11.46, "CCSD(T)": 11.54}, {"member": "e⁻ + PH2(OMe) → PH(OMe)⁺ + H + 2 e⁻ (X = OMe, methoxo)", "ωB97M-V": 11.08, "PBE0-D3(BJ)": 11.17, "r²SCAN-D4": 11.19, "B2GP-PLYP-D3(BJ)": 11.03, "CCSD(T)": 11.13}, {"member": "e⁻ + PH2(OEt) → PH(OEt)⁺ + H + 2 e⁻ (X = OEt, ethoxo)", "ωB97M-V": 10.91, "PBE0-D3(BJ)": 10.97, "r²SCAN-D4": 10.99, "B2GP-PLYP-D3(BJ)": 10.88, "CCSD(T)": 10.98}, {"member": "e⁻ + PH2(OiPr) → PH(OiPr)⁺ + H + 2 e⁻ (X = OiPr, isopropoxo)", "ωB97M-V": 10.74, "PBE0-D3(BJ)": 10.8, "r²SCAN-D4": 10.81, "B2GP-PLYP-D3(BJ)": 10.68, "CCSD(T)": 10.8}, {"member": "e⁻ + PH2(OtBu) → PH(OtBu)⁺ + H + 2 e⁻ (X = OtBu, tert-butoxo)", "ωB97M-V": 10.53, "PBE0-D3(BJ)": 10.58, "r²SCAN-D4": 10.58, "B2GP-PLYP-D3(BJ)": 10.47, "CCSD(T)": 10.6}, {"member": "e⁻ + PH2(OSiMe3) → PH(OSiMe3)⁺ + H + 2 e⁻ (X = OSiMe3, trimethylsiloxo)", "ωB97M-V": 10.59, "PBE0-D3(BJ)": 10.64, "r²SCAN-D4": 10.69, "B2GP-PLYP-D3(BJ)": 10.57, "CCSD(T)": 10.68}, {"member": "e⁻ + PH2(SH) → PH(SH)⁺ + H + 2 e⁻ (X = SH, sulfanyl)", "ωB97M-V": 11.25, "PBE0-D3(BJ)": 11.3, "r²SCAN-D4": 11.32, "B2GP-PLYP-D3(BJ)": 11.2, "CCSD(T)": 11.29}, {"member": "e⁻ + PH2(SMe) → PH(SMe)⁺ + H + 2 e⁻ (X = SMe, methanethiolato)", "ωB97M-V": 10.71, "PBE0-D3(BJ)": 10.72, "r²SCAN-D4": 10.72, "B2GP-PLYP-D3(BJ)": 10.64, "CCSD(T)": 10.74}], "agreement": {"margin": 0.05, "all methods": {"on_each_member's_sign": {"agree": 28, "disagree": 0}, "on_each_pair's_order": {"agree": 361, "disagree": 6, "too_close_to_tell": 11}}, "PBE0-D3(BJ) against ωB97M-V": {"on_each_member's_sign": {"agree": 28, "disagree": 0}, "on_each_pair's_order": {"agree": 365, "disagree": 2, "too_close_to_tell": 11}, "mean_difference": 0.0289, "mean_absolute_difference_as_percent_of_the_mean_size": 0.6, "mean_absolute_difference_in_changes_between_members_as_percent_of_their_mean_size": 7.3}, "r²SCAN-D4 against ωB97M-V": {"on_each_member's_sign": {"agree": 28, "disagree": 0}, "on_each_pair's_order": {"agree": 363, "disagree": 2, "too_close_to_tell": 13}, "mean_difference": 0.0596, "mean_absolute_difference_as_percent_of_the_mean_size": 0.8, "mean_absolute_difference_in_changes_between_members_as_percent_of_their_mean_size": 10.0}, "B2GP-PLYP-D3(BJ) against ωB97M-V": {"on_each_member's_sign": {"agree": 28, "disagree": 0}, "on_each_pair's_order": {"agree": 366, "disagree": 0, "too_close_to_tell": 12}, "mean_difference": -0.0418, "mean_absolute_difference_as_percent_of_the_mean_size": 0.5, "mean_absolute_difference_in_changes_between_members_as_percent_of_their_mean_size": 5.4}, "CCSD(T) against ωB97M-V": {"on_each_member's_sign": {"agree": 27, "disagree": 0}, "on_each_pair's_order": {"agree": 340, "disagree": 0, "too_close_to_tell": 11}, "mean_difference": 0.0637, "mean_absolute_difference_as_percent_of_the_mean_size": 0.6, "mean_absolute_difference_in_changes_between_members_as_percent_of_their_mean_size": 5.4}}}, {"quantity": "the threshold at 0 K of dissociative attachment, with the electron on what remains, in eV", "methods_and_checks": ["A threshold is the least energy that an electron has to bring for the parts at rest, with no barrier or resonance calculated, and a negative one means that the step gives out energy. Single points in PySCF, in a triple-zeta basis with diffuse functions (quadruple zeta for CCSD(T)), on ωB97X-D3(BJ) structures, with a shared spin–orbit shift and, unless the value is vertical, zero-point energy. A member may never have been made. Each ion has the lowest form that any start reached. Other isomers weren't searched for, and may lie lower. Thresholds of attachment aren't checked against measurements."], "members": [{"member": "e⁻ + PH3 → PH2⁻ + H (X = H)", "ωB97M-V": 2.28, "PBE0-D3(BJ)": 2.22, "r²SCAN-D4": 2.23, "B2GP-PLYP-D3(BJ)": 2.28, "CCSD(T)": 2.25}, {"member": "e⁻ + PH2Me → PHMe⁻ + H (X = Me)", "ωB97M-V": 2.58, "PBE0-D3(BJ)": 2.53, "r²SCAN-D4": 2.54, "B2GP-PLYP-D3(BJ)": 2.57, "CCSD(T)": 2.54}, {"member": "e⁻ + PH2Et → PHEt⁻ + H (X = Et)", "ωB97M-V": 2.49, "PBE0-D3(BJ)": 2.44, "r²SCAN-D4": 2.44, "B2GP-PLYP-D3(BJ)": 2.47, "CCSD(T)": 2.44}, {"member": "e⁻ + PH2(iPr) → PH(iPr)⁻ + H (X = iPr, isopropyl)", "ωB97M-V": 2.41, "PBE0-D3(BJ)": 2.38, "r²SCAN-D4": 2.37, "B2GP-PLYP-D3(BJ)": 2.4, "CCSD(T)": 2.37}, {"member": "e⁻ + PH2(tBu) → PH(tBu)⁻ + H (X = tBu, tert-butyl)", "ωB97M-V": 2.38, "PBE0-D3(BJ)": 2.35, "r²SCAN-D4": 2.33, "B2GP-PLYP-D3(BJ)": 2.37, "CCSD(T)": 2.33}, {"member": "e⁻ + PH2(CF3) → PH(CF3)⁻ + H (X = CF3, trifluoromethyl)", "ωB97M-V": 1.44, "PBE0-D3(BJ)": 1.42, "r²SCAN-D4": 1.42, "B2GP-PLYP-D3(BJ)": 1.43, "CCSD(T)": 1.43}, {"member": "e⁻ + PH2(SiH3) → PH(SiH3)⁻ + H (X = SiH3, silyl)", "ωB97M-V": 1.62, "PBE0-D3(BJ)": 1.56, "r²SCAN-D4": 1.55, "B2GP-PLYP-D3(BJ)": 1.62, "CCSD(T)": 1.59}, {"member": "e⁻ + PH2(SiMe3) → PH(SiMe3)⁻ + H (X = SiMe3, trimethylsilyl)", "ωB97M-V": 1.82, "PBE0-D3(BJ)": 1.79, "r²SCAN-D4": 1.78, "B2GP-PLYP-D3(BJ)": 1.79, "CCSD(T)": 1.74}, {"member": "e⁻ + PH2F → PHF⁻ + H (X = F)", "ωB97M-V": 2.28, "PBE0-D3(BJ)": 2.24, "r²SCAN-D4": 2.27, "B2GP-PLYP-D3(BJ)": 2.3, "CCSD(T)": 2.29}, {"member": "e⁻ + PH2Cl → PHCl⁻ + H (X = Cl)", "ωB97M-V": 1.81, "PBE0-D3(BJ)": 1.78, "r²SCAN-D4": 1.81, "B2GP-PLYP-D3(BJ)": 1.81, "CCSD(T)": 1.8}, {"member": "e⁻ + PH2Br → PHBr⁻ + H (X = Br)", "ωB97M-V": 1.69, "PBE0-D3(BJ)": 1.66, "r²SCAN-D4": 1.69, "B2GP-PLYP-D3(BJ)": 1.68, "CCSD(T)": 1.67}, {"member": "e⁻ + PH2(NCO) → PH(NCO)⁻ + H (X = NCO, isocyanato)", "ωB97M-V": 1.69, "PBE0-D3(BJ)": 1.63, "r²SCAN-D4": 1.67, "B2GP-PLYP-D3(BJ)": 1.65, "CCSD(T)": 1.64}, {"member": "e⁻ + PH2(NH2) → PH(NH2)⁻ + H (X = NH2, amido)", "ωB97M-V": 2.63, "PBE0-D3(BJ)": 2.59, "r²SCAN-D4": 2.6, "B2GP-PLYP-D3(BJ)": 2.63, "CCSD(T)": 2.6}, {"member": "e⁻ + PH2(NHMe) → PH(NHMe)⁻ + H (X = NHMe, methylamido)", "ωB97M-V": 2.55, "PBE0-D3(BJ)": 2.5, "r²SCAN-D4": 2.5, "B2GP-PLYP-D3(BJ)": 2.54, "CCSD(T)": 2.51}, {"member": "e⁻ + PH2(NHtBu) → PH(NHtBu)⁻ + H (X = NHtBu, tert-butylamido)", "ωB97M-V": 2.48, "PBE0-D3(BJ)": 2.44, "r²SCAN-D4": 2.43, "B2GP-PLYP-D3(BJ)": 2.48, "CCSD(T)": 2.44}, {"member": "e⁻ + PH2(NMe2) → PH(NMe2)⁻ + H (X = NMe2, dimethylamido)", "ωB97M-V": 2.4, "PBE0-D3(BJ)": 2.36, "r²SCAN-D4": 2.35, "B2GP-PLYP-D3(BJ)": 2.4, "CCSD(T)": 2.37}, {"member": "e⁻ + PH2(NEtMe) → PH(NEtMe)⁻ + H (X = NEtMe, ethylmethylamido)", "ωB97M-V": 2.39, "PBE0-D3(BJ)": 2.34, "r²SCAN-D4": 2.33, "B2GP-PLYP-D3(BJ)": 2.38, "CCSD(T)": 2.34}, {"member": "e⁻ + PH2(NEt2) → PH(NEt2)⁻ + H (X = NEt2, diethylamido)", "ωB97M-V": 2.36, "PBE0-D3(BJ)": 2.31, "r²SCAN-D4": 2.3, "B2GP-PLYP-D3(BJ)": 2.35, "CCSD(T)": 2.32}, {"member": "e⁻ + PH2(NiPr2) → PH(NiPr2)⁻ + H (X = NiPr2, diisopropylamido)", "ωB97M-V": 2.39, "PBE0-D3(BJ)": 2.35, "r²SCAN-D4": 2.33, "B2GP-PLYP-D3(BJ)": 2.39, "CCSD(T)": 2.34}, {"member": "e⁻ + PH2(hmds) → PH(hmds)⁻ + H (X = hmds, bis(trimethylsilyl)amido)", "ωB97M-V": 2.01, "PBE0-D3(BJ)": 2.0, "r²SCAN-D4": 1.98, "B2GP-PLYP-D3(BJ)": 2.01}, {"member": "e⁻ + PH2(OH) → PH(OH)⁻ + H (X = OH, hydroxo)", "ωB97M-V": 2.52, "PBE0-D3(BJ)": 2.48, "r²SCAN-D4": 2.51, "B2GP-PLYP-D3(BJ)": 2.53, "CCSD(T)": 2.51}, {"member": "e⁻ + PH2(OMe) → PH(OMe)⁻ + H (X = OMe, methoxo)", "ωB97M-V": 2.48, "PBE0-D3(BJ)": 2.42, "r²SCAN-D4": 2.43, "B2GP-PLYP-D3(BJ)": 2.48, "CCSD(T)": 2.46}, {"member": "e⁻ + PH2(OEt) → PH(OEt)⁻ + H (X = OEt, ethoxo)", "ωB97M-V": 2.48, "PBE0-D3(BJ)": 2.43, "r²SCAN-D4": 2.44, "B2GP-PLYP-D3(BJ)": 2.48, "CCSD(T)": 2.46}, {"member": "e⁻ + PH2(OiPr) → PH(OiPr)⁻ + H (X = OiPr, isopropoxo)", "ωB97M-V": 2.43, "PBE0-D3(BJ)": 2.39, "r²SCAN-D4": 2.39, "B2GP-PLYP-D3(BJ)": 2.44, "CCSD(T)": 2.41}, {"member": "e⁻ + PH2(OtBu) → PH(OtBu)⁻ + H (X = OtBu, tert-butoxo)", "ωB97M-V": 2.43, "PBE0-D3(BJ)": 2.38, "r²SCAN-D4": 2.39, "B2GP-PLYP-D3(BJ)": 2.44, "CCSD(T)": 2.41}, {"member": "e⁻ + PH2(OSiMe3) → PH(OSiMe3)⁻ + H (X = OSiMe3, trimethylsiloxo)", "ωB97M-V": 2.35, "PBE0-D3(BJ)": 2.33, "r²SCAN-D4": 2.32, "B2GP-PLYP-D3(BJ)": 2.36, "CCSD(T)": 2.31}, {"member": "e⁻ + PH2(SH) → PH(SH)⁻ + H (X = SH, sulfanyl)", "ωB97M-V": 1.88, "PBE0-D3(BJ)": 1.82, "r²SCAN-D4": 1.84, "B2GP-PLYP-D3(BJ)": 1.86, "CCSD(T)": 1.86}, {"member": "e⁻ + PH2(SMe) → PH(SMe)⁻ + H (X = SMe, methanethiolato)", "ωB97M-V": 1.85, "PBE0-D3(BJ)": 1.79, "r²SCAN-D4": 1.79, "B2GP-PLYP-D3(BJ)": 1.82, "CCSD(T)": 1.81}], "agreement": {"margin": 0.05, "all methods": {"on_each_member's_sign": {"agree": 28, "disagree": 0}, "on_each_pair's_order": {"agree": 305, "disagree": 0, "too_close_to_tell": 73}}, "PBE0-D3(BJ) against ωB97M-V": {"on_each_member's_sign": {"agree": 28, "disagree": 0}, "on_each_pair's_order": {"agree": 314, "disagree": 0, "too_close_to_tell": 64}, "mean_difference": -0.0425, "mean_absolute_difference_as_percent_of_the_mean_size": 1.9, "mean_absolute_difference_in_changes_between_members_as_percent_of_their_mean_size": 4.1}, "r²SCAN-D4 against ωB97M-V": {"on_each_member's_sign": {"agree": 28, "disagree": 0}, "on_each_pair's_order": {"agree": 315, "disagree": 0, "too_close_to_tell": 63}, "mean_difference": -0.0389, "mean_absolute_difference_as_percent_of_the_mean_size": 1.8, "mean_absolute_difference_in_changes_between_members_as_percent_of_their_mean_size": 5.5}, "B2GP-PLYP-D3(BJ) against ωB97M-V": {"on_each_member's_sign": {"agree": 28, "disagree": 0}, "on_each_pair's_order": {"agree": 315, "disagree": 0, "too_close_to_tell": 63}, "mean_difference": -0.00571, "mean_absolute_difference_as_percent_of_the_mean_size": 0.5, "mean_absolute_difference_in_changes_between_members_as_percent_of_their_mean_size": 3.9}, "CCSD(T) against ωB97M-V": {"on_each_member's_sign": {"agree": 27, "disagree": 0}, "on_each_pair's_order": {"agree": 284, "disagree": 0, "too_close_to_tell": 67}, "mean_difference": -0.0322, "mean_absolute_difference_as_percent_of_the_mean_size": 1.5, "mean_absolute_difference_in_changes_between_members_as_percent_of_their_mean_size": 5.3}}}]}